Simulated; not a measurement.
{"formula": "Ag3SbSe2S2", "space_group": "C2", "property": "infrared spectrum", "method": {"name": "r²SCAN+rVV10, from the harmonic vibrations at Γ and the Born charges, with the response to a field in r²SCAN", "program": "dft", "known_error": "In our tests of r²SCAN on 200 measured infrared and Raman lines of 41 crystals, half of the frequencies were within 1.6% and nine in ten within 7%, soft ones worst, but no intensity was compared with a measurement."}, "notes": ["By symmetry, the optical modes are 10A + 11B, seen in both Raman and infrared spectra.", "Only a few kinds of bond are examined in naming a mode's motion, so it may also stretch others.", "The lines are at their harmonic, transverse frequencies. Stability away from Γ wasn't calculated. Intensities are areas, averaged over directions and for a mole of the formula as it's written. A relative one has the largest as 100. Brackets give the direction of the field that is absorbed. Only the main shares of the kinetic energy are given.", "The values leave out spin–orbit coupling.", "The remaining notes are on the crystal's structure and ground state.", "r²SCAN+rVV10 puts Cu's and Ag's filled d levels too high, so such a compound's gap is typically 0.6 to 1.1 eV too narrow, and can close."], "caution": "Some of these results are doubtful; see the notes after them.", "structure": {"cell": {"a": 12.639, "b": 5.698, "c": 6.149, "beta": 118.61}, "sites": [["Ag", "2a", 0, 0, 0], ["Ag", "4c", 0.2191, 0.3434, 0.2694], ["Sb", "2b", 0, 0.4438, 0.5], ["Se", "4c", 0.1435, 0.169, 0.8354], ["S", "4c", 0.1099, 0.6717, 0.3511]], "relaxed_in": "r²SCAN+rVV10", "starting_structure": "a calculated one from the Open Quantum Materials Database"}, "values": {"infrared_active_lines": 21, "strongest_line_cm-1": 339, "its_intensity_km_per_mol": 317, "total_intensity_km_per_mol": 1182, "highest_polar_longitudinal_frequency_cm-1": 354, "lines": [{"frequency_cm-1": 39, "symmetry": "B (⊥ b)", "relative_intensity": 2, "raman_active": true, "kinetic_energy": "Ag 69%, Se 26%"}, {"frequency_cm-1": 42, "symmetry": "A (∥ b)", "relative_intensity": 2, "raman_active": true, "kinetic_energy": "Ag 84%"}, {"frequency_cm-1": 49, "symmetry": "A (∥ b)", "relative_intensity": 0, "raman_active": true, "kinetic_energy": "Ag 87%"}, {"frequency_cm-1": 54, "symmetry": "B (⊥ b)", "relative_intensity": 1, "raman_active": true, "kinetic_energy": "Ag 74%"}, {"frequency_cm-1": 57, "symmetry": "B (⊥ b)", "relative_intensity": 0, "raman_active": true, "kinetic_energy": "Ag 80%"}, {"frequency_cm-1": 64, "symmetry": "A (∥ b)", "relative_intensity": 0, "raman_active": true, "kinetic_energy": "Ag 63%, Sb 18%"}, {"frequency_cm-1": 81, "symmetry": "A (∥ b)", "relative_intensity": 9, "raman_active": true, "kinetic_energy": "Ag 62%, Se 26%"}, {"frequency_cm-1": 89, "symmetry": "B (⊥ b)", "relative_intensity": 2, "raman_active": true, "kinetic_energy": "Ag 43%, Se 28%, Sb 26%"}, {"frequency_cm-1": 109, "symmetry": "B (⊥ b)", "relative_intensity": 2, "raman_active": true, "kinetic_energy": "Ag 45%, Sb 38%, S 15%"}, {"frequency_cm-1": 124, "symmetry": "A (∥ b)", "relative_intensity": 6, "raman_active": true, "kinetic_energy": "Se 79%"}, {"frequency_cm-1": 140, "symmetry": "B (⊥ b)", "relative_intensity": 12, "raman_active": true, "kinetic_energy": "Se 55%, Ag 42%"}, {"frequency_cm-1": 168, "symmetry": "A (∥ b)", "relative_intensity": 3, "raman_active": true, "kinetic_energy": "Se 63%, Ag 20%"}, {"frequency_cm-1": 175, "symmetry": "B (⊥ b)", "relative_intensity": 15, "raman_active": true, "kinetic_energy": "Se 68%, Ag 28%"}, {"frequency_cm-1": 206, "symmetry": "A (∥ b)", "relative_intensity": 0, "raman_active": true, "kinetic_energy": "Se 73%, Sb 17%"}, {"frequency_cm-1": 208, "symmetry": "B (⊥ b)", "relative_intensity": 38, "raman_active": true, "kinetic_energy": "S 84%", "motion": "stretches Ag–S"}, {"frequency_cm-1": 224, "symmetry": "B (⊥ b)", "relative_intensity": 15, "raman_active": true, "kinetic_energy": "S 87%", "motion": "stretches Ag–S"}, {"frequency_cm-1": 229, "symmetry": "B (⊥ b)", "relative_intensity": 52, "raman_active": true, "kinetic_energy": "Se 52%, Sb 46%"}, {"frequency_cm-1": 234, "symmetry": "A (∥ b)", "relative_intensity": 15, "raman_active": true, "kinetic_energy": "S 87%", "motion": "stretches Ag–S"}, {"frequency_cm-1": 244, "symmetry": "A (∥ b)", "relative_intensity": 14, "raman_active": true, "kinetic_energy": "S 82%", "motion": "stretches Ag–S"}, {"frequency_cm-1": 325, "symmetry": "A (∥ b)", "relative_intensity": 83, "raman_active": true, "kinetic_energy": "S 84%, Sb 15%", "motion": "stretches Sb–S"}, {"frequency_cm-1": 339, "symmetry": "B (⊥ b)", "relative_intensity": 100, "raman_active": true, "kinetic_energy": "S 76%, Sb 24%", "motion": "stretches Sb–S"}]}, "ground_state": {"method": "r²SCAN+rVV10", "program": "dft", "energy_above_hull_meV_per_atom": 42, "magnetic_order": "none"}, "notes_on_the_results": {"notes": ["The second strongest line, at 325 cm⁻¹, is 83% as strong as the strongest, so a small error could make them change places.", "The Born charges, as means over directions and each element's atoms, are 1.04 for Ag, 3.12 for Sb, −1.24 for Se and −1.87 for S. A line's dipole needn't follow from the mean Born charges, since their principal values run from 0.69 to 1.41 for Ag, from −1.79 to −0.62 for Se and from −2.77 to −1.33 for S.", "The remaining notes are on the crystal's structure and ground state.", "The crystal's relaxation moved far from the starting structure."]}, "run_times": {"this_property": ["r²SCAN+rVV10 finite-difference Γ-point phonons with their ground state (8 atoms, 200 k-points): 3.0 min on 16 vCPUs (AMD EPYC).", "r²SCAN DFPT permittivity and Born charges with their ground state (8 atoms, 200 k-points, further k-points of its own for the field's response): 76 s on 16 vCPUs (AMD EPYC).", "Together these used 69 vCPU-minutes."]}}